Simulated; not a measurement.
{"formula": "AgCd2AlTe4", "space_group": "I-42m", "property": "Seebeck coefficient against doping and temperature", "of": {"carriers": "electrons"}, "method": {"name": "Boltzmann equation at a constant relaxation time, on r²SCAN's bands with spin–orbit coupling and without rVV10", "program": "The DFT code and BoltzTraP2 26.3.1"}, "notes": ["BoltzTraP2 interpolated the bands from 129 k-points that symmetry leaves distinct, and misses further points near the edges by about 1 meV.", "Each mass is that of one parabolic band with as many electrons and the same conductivity or Seebeck coefficient.", "The values without an axis are for grains of all orientations side by side.", "While one sign of carrier conducts, the coefficient depends on how the relaxation time changes with energy, and not on its length. The second set of values has scattering in proportion to the density of states, which in doped crystals missed measurements by more, nearly always falling short, and sometimes had the wrong sign.", "Doping only moves the Fermi level in the static crystal's bands, which is crude at 10²¹ per cm³. Phonon drag and polarons are left out, and whether the crystal can be so doped or so heated isn't calculated.", "The remaining notes are on the crystal's structure and ground state.", "r²SCAN+rVV10 puts Cu's and Ag's filled d levels too high, so such a compound's gap is typically 0.6 to 1.1 eV too narrow, and can close.", "With spin–orbit coupling a gap in r²SCAN+rVV10 is usually too narrow, so it needn't be nearer the real one than the gap without."], "caution": "Some of these results are doubtful; see the notes after them.", "values": {"net_doping_per_cm3": [1e+18, 1e+19, 1e+20, 1e+21], "seebeck_coefficient_microvolt_per_K": {"300 K": [-224, -78, -23, null], "600 K": [-315, -141, -51, null], "900 K": [-375, -191, -84, null]}, "seebeck_coefficient_with_scattering_by_density_of_states_microvolt_per_K": {"300 K": [-174, -42, 1, null], "600 K": [-256, -87, 4, null], "900 K": [-308, -126, -2, null]}, "seebeck_coefficient_by_axis_microvolt_per_K": {"a": {"300 K": [-225, -78, -23, null], "600 K": [-315, -141, -52, null], "900 K": [-375, -192, -86, null]}, "c": {"300 K": [-224, -77, -22, null], "600 K": [-315, -140, -50, null], "900 K": [-374, -190, -80, null]}}, "conductivity_over_relaxation_time_1e18_per_ohm_m_s": {"300 K": [0.22, 2.0, 12, null], "600 K": [0.2, 1.8, 12, null], "900 K": [0.18, 1.7, 12, null]}, "conductivity_over_relaxation_time_by_axis_1e18_per_ohm_m_s": {"a": {"300 K": [0.22, 2.0, 12, null], "600 K": [0.2, 1.8, 12, null], "900 K": [0.18, 1.7, 12, null]}, "c": {"300 K": [0.22, 1.9, 12, null], "600 K": [0.2, 1.8, 12, null], "900 K": [0.18, 1.7, 11, null]}}, "undoped_seebeck_coefficient_microvolt_per_K": {"900 K": -479}, "undoped_seebeck_coefficient_with_scattering_by_density_of_states_microvolt_per_K": {"900 K": -697}, "undoped_seebeck_coefficient_by_axis_microvolt_per_K": {"a": {"900 K": -490}, "c": {"900 K": -457}}, "undoped_conductivity_over_relaxation_time_1e18_per_ohm_m_s": {"900 K": 0.0019}, "undoped_conductivity_over_relaxation_time_by_axis_1e18_per_ohm_m_s": {"a": {"900 K": 0.0019}, "c": {"900 K": 0.0019}}, "undoped_carriers_of_each_sign_per_cm3": {"900 K": 9000000000000000.0}, "fermi_level_above_the_conduction_band_bottom_eV": {"300 K": [0.01, 0.13, 0.47, null], "600 K": [-0.05, 0.11, 0.45, null], "900 K": [-0.14, 0.07, 0.43, null]}, "conductivity_mass_in_electron_masses": {"300 K": [0.13, 0.14, 0.23, null], "600 K": [0.14, 0.15, 0.23, null], "900 K": [0.16, 0.17, 0.24, null]}, "seebeck_mass_in_electron_masses": {"300 K": [0.12, 0.12, 0.16, null], "600 K": [0.12, 0.13, 0.19, null], "900 K": [0.13, 0.14, 0.21, null]}, "highest_power_factor_over_relaxation_time_1e10_W_per_m_K2_s": {"300 K": 1.3, "600 K": 3.6, "900 K": 9.9}, "doping_at_that_power_factor_per_cm3": {"300 K": 3e+18, "600 K": 1e+19, "900 K": 1e+20}, "seebeck_coefficient_at_that_power_factor_microvolt_per_K": {"300 K": -136, "600 K": -136, "900 K": -81}, "with_a_coefficient_of_at_least_100_microvolt_per_K": {"highest_power_factor_over_relaxation_time_1e10_W_per_m_K2_s": {"900 K": 7.0}, "doping_at_that_power_factor_per_cm3": {"900 K": 5e+19}, "seebeck_coefficient_at_that_power_factor_microvolt_per_K": {"900 K": -101}}, "gap_of_these_bands_eV": 1.25}, "structure": {"cell": {"a": 6.43, "c": 12.526}, "sites": [["Ag", "2a", 0, 0, 0], ["Cd", "4d", 0, 0.5, 0.25], ["Al", "2b", 0, 0, 0.5], ["Te", "8i", 0.2391, 0.2391, 0.3825]], "relaxed_in": "r²SCAN+rVV10", "starting_structure": "a calculated one, made by putting other elements into a structure from the Materials Project or the Crystallography Open Database and relaxing it with the learned potential PET-OMat"}, "ground_state": {"method": "r²SCAN+rVV10", "program": "dft", "energy_above_hull_meV_per_atom": 1, "magnetic_order": "none"}, "notes_on_the_results": {"notes": ["The bands have a gap of 1.25 eV, against a gap of 1.45 eV without spin–orbit coupling.", "Within 0.3 eV of their bottom, the conduction bands have minima at Γ (one valley).", "The undoped values hang on the gap, and the coefficient above all on the assumption that electrons and holes have the same relaxation time. At 900 K they hold only for a perfect crystal, since a real one's defects can outnumber so few carriers. At 300 and 600 K the gap is too wide for the sums to give them.", "A null Seebeck coefficient at one doping is where the Fermi level would lie over 0.5 eV beyond the gap, which wasn't calculated.", "The highest power factor is sought among the dopings of 10¹⁷ to 10²¹ per cm³ that give the coefficient the carriers' own sign, and leave the Fermi level within 0.5 eV of the gap. At 900 K it is still rising at one of those limits. At 900 K its coefficient is under 100 μV/K in size, so the carriers' own conduction of heat would leave a poor thermoelectric."], "on_the_method": {"known_error": "In our only tests with gaps over 1 eV in r²SCAN, on three oxides and TiCoSb, whose gaps reach 2.2 eV, it fell short of all 14 measured coefficients, typically by a third."}}, "run_times": {"this_property": ["r²SCAN single point, 2 runs (8 atoms): 5 s (32 k-points) and 8 s (147 k-points) on 4 vCPUs.", "r²SCAN single point with band energies, 2 runs (8 atoms, 32 k-points): 6 s (bands at 3 k-points) and 9 s (bands at 39 k-points) on 4 vCPUs.", "r²SCAN+SOC single point with band energies, 4 runs (8 atoms, 32 k-points): from 14 s (bands at 17 k-points) to 31 s (bands at 66 k-points) on 16 vCPUs (AMD EPYC), summing to 94 s.", "BoltzTraP2, band interpolation and Boltzmann transport (8 atoms, 12 bands, 129 irreducible k-points): 6 s on 4 vCPUs (AMD EPYC).", "BoltzTraP2, band interpolation and search for valleys (8 atoms, 12 bands, 129 irreducible k-points): 5 s on 4 vCPUs (AMD EPYC).", "Together these used 28 vCPU-minutes."]}}